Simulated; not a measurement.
{"material": "amorphous Y₂O₃ on monolayer MoSe₂", "family": "amorphous insulators on monolayer channels", "design": {"channel": "MoSe2", "host": "Y", "guest": null, "share": 0.4, "nitrogen": 0}, "what": "one periodic stack of amorphous Y₂O₃ and monolayer MoSe₂, with two interfaces", "formula": "Mo12Y46H8O73Se24", "method": "A stack is periodic, with one perfect trigonal prismatic sheet of 12 formula units between the two faces of a film of the insulator. The film was melted and quenched alone by the learned potential PET-MAD, with every mass set to 25 u, and four hydrogens on each face, which extra anions balance (two H₂O in an oxide). Restraints kept it within 21 Å, the anions apart, and each hydrogen on an anion near its face. That potential, with D3's dispersion, laid the sheet on the film and set the stack's height. Then r²SCAN+rVV10 relaxed its atoms for up to about eight steps at Γ, and r²SCAN at one other k-point lined up the sheet and the film's middle by the potentials at their atoms. The insulator's edges are medians over 6 cells of the glass alone, which PET-MAD quenched and r²SCAN relaxed. They are from PBE0 with 1/ε∞ of exact exchange, in one snapshot of PET-MAD's zero-point and 300 K vibrations. The sheet is cut from the 2H crystal, as r²SCAN+rVV10 relaxes that. Its edges are the free sheet's in HSE06, each moved as spin–orbit coupling moves r²SCAN's. The code is our DFT code, but for the crystal, the spin–orbit shifts and the glass's ε∞, which are VASP's.", "check_against_measurements": {"summary": "This method failed its check, against 20 barriers for holes by photoemission on MoS₂ and WS₂ of one or more layers. A change of insulator was 1.31 eV off (root mean square), where 0.5 was allowed and predicting no change gives 1.28. The values were 1.0 eV off, and the worst, one each of TiO₂ and ZnO, 2.5 eV. Three changes of channel on silica were 0.95 eV off, against 0.57. Six conduction edges by internal photoemission were from 0.4 eV too low to 1.4 eV too high. These figures are from before hydrogen was tethered to the anions in the melt. The channel's gap, which the barrier for electrons subtracts, is unchecked, as are the density, the permittivity and the bonds.", "properties": {}}, "caveats": ["The barriers rest on the dipoles of the film's faces, which the potential and the assumed amount of hydrogen set, and the standard errors leave that out. The potential feels no long-range field, and nothing keeps a film unpolarised. So a stack's barriers are for the film's middle, between faces whose own can differ by 2 eV. An insulator that is grown on a sheet may meet it quite differently, and its screening of the sheet's gap isn't included.", "A stack has a gap if r²SCAN gives it over 0.3 eV at its one k-point. The others are averaged in, and the mean is unsound if they are the majority.", "By our own rule, a cell is partly crystallised if its cations' strongest Bragg peak is over half a perfect crystal's. Glassy ones have 0.15 to 0.4 of it, and some lie between.", "The hybrid's gaps of these glasses can miss those of real films by about 2 eV either way. Silica's is 9.9 eV against a measured 8.9 (Afanas'ev and Stesmans, 2000).", "The quick quench leaves defects in some films, such as molecules of water, or silicon with under four anions."], "this_stack": {"electron_barrier_ev": 2.598, "hole_barrier_ev": 1.068, "r2scan_gap_at_one_k_point_ev": 1.441}, "mean_of_all_stacks": {"electron_barrier_ev": 2.875, "hole_barrier_ev": 0.791, "percent_with_a_gap": 100.0}, "partly_crystallised": false, "strongest_bragg_peak_of_the_cations": 0.316, "closest_pair_across_without_hydrogen": {"atoms": "Se–O", "angstrom": 2.81}, "hydrogens_on_no_anion": 0, "oxygens_with_two_or_more_hydrogens": 0, "quench_ps": 14.4, "structure_from_learned_potential": {"lattice_angstrom": [[11.46, 0.0, 0.0], [-5.73, 9.924, 0.0], [0.0, 0.0, 24.691]], "sites_fractional": [["Mo", 0.1764, 0.6565, 0.0686], ["Se", 0.8402, 0.323, 0.002], ["Se", 0.842, 0.3243, 0.1348], ["Mo", 0.344, 0.9916, 0.0683], ["Se", 0.0116, 0.6576, 0.0019], ["Se", 0.0095, 0.658, 0.1355], ["Mo", 0.1748, 0.1586, 0.0692], ["Se", 0.8418, 0.8233, 0.0018], ["Se", 0.843, 0.8246, 0.1353], ["Mo", 0.341, 0.4905, 0.0694], ["Se", 0.009, 0.1574, 0.0011], ["Se", 0.0077, 0.1605, 0.1342], ["Mo", 0.5102, 0.8253, 0.0692], ["Se", 0.177, 0.4914, 0.0008], ["Se", 0.1738, 0.4897, 0.1361], ["Mo", 0.5065, 0.3218, 0.0699], ["Se", 0.1754, 0.9913, 0.0017], ["Se", 0.1757, 0.9906, 0.1348], ["Mo", 0.6754, 0.6583, 0.0697], ["Se", 0.3406, 0.3227, 0.0032], ["Se", 0.3412, 0.3245, 0.1371], ["Mo", 0.8418, 0.9915, 0.0683], ["Se", 0.5093, 0.6585, 0.0031], ["Se", 0.5082, 0.657, 0.1368], ["Mo", 0.6739, 0.1562, 0.0685], ["Se", 0.3436, 0.8245, 0.0016], ["Se", 0.3426, 0.824, 0.1347], ["Mo", 0.844, 0.4913, 0.0685], ["Se", 0.5083, 0.1583, 0.0012], ["Se", 0.5087, 0.1566, 0.1364], ["Mo", 0.0088, 0.8232, 0.0684], ["Se", 0.6736, 0.4896, 0.0039], ["Se", 0.6764, 0.4905, 0.136], ["Mo", 0.0093, 0.3256, 0.0676], ["Se", 0.6749, 0.9904, 0.001], ["Se", 0.6765, 0.9919, 0.136], ["O", 0.9288, 0.715, 0.4701], ["O", 0.0607, 0.1441, 0.4384], ["O", 0.5336, 0.3489, 0.8279], ["O", 0.321, 0.9338, 0.6145], ["O", 0.3757, 0.1934, 0.2449], ["Y", 0.1988, 0.9382, 0.7794], ["Y", 0.492, 0.8986, 0.5087], ["Y", 0.0378, 0.6176, 0.7238], ["Y", 0.9224, 0.8891, 0.6549], ["Y", 0.4446, 0.3992, 0.695], ["Y", 0.1151, 0.7196, 0.3031], ["O", 0.2504, 0.4519, 0.4227], ["Y", 0.5402, 0.3123, 0.2941], ["O", 0.4586, 0.7926, 0.6694], ["Y", 0.6651, 0.8286, 0.396], ["O", 0.0306, 0.5277, 0.4744], ["O", 0.5133, 0.8459, 0.7822], ["Y", 0.8265, 0.2517, 0.673], ["O", 0.7879, 0.7297, 0.5929], ["O", 0.5153, 0.0638, 0.4593], ["O", 0.531, 0.5243, 0.4992], ["Y", 0.167, 0.3829, 0.6189], ["O", 0.6939, 0.1818, 0.8301], ["O", 0.2975, 0.8419, 0.3682], ["O", 0.9215, 0.706, 0.6892], ["O", 0.2436, 0.7963, 0.7209], ["O", 0.2224, 0.131, 0.7997], ["Y", 0.6814, 0.1871, 0.4042], ["Y", 0.1064, 0.7405, 0.5132], ["O", 0.4437, 0.2034, 0.6876], ["Y", 0.638, 0.5186, 0.8809], ["O", 0.5063, 0.1237, 0.345], ["Y", 0.3505, 0.5483, 0.5061], ["O", 0.6541, 0.4773, 0.7257], ["Y", 0.605, 0.2709, 0.7617], ["O", 0.1221, 0.9886, 0.698], ["O", 0.9074, 0.1841, 0.737], ["O", 0.1831, 0.0446, 0.3527], ["Y", 0.2603, 0.7116, 0.6194], ["O", 0.3769, 0.4859, 0.7581], ["Y", 0.3012, 0.6526, 0.3892], ["O", 0.0389, 0.2222, 0.3196], ["O", 0.6992, 0.8053, 0.2694], ["O", 0.5513, 0.4955, 0.6195], ["Y", 0.8743, 0.5283, 0.4187], ["O", 0.0011, 0.0353, 0.2361], ["Y", 0.798, 0.711, 0.765], ["Y", 0.21, 0.2501, 0.3699], ["O", 0.6915, 0.685, 0.8367], ["O", 0.1257, 0.5633, 0.7949], ["O", 0.4659, 0.7381, 0.3341], ["Y", 0.7576, 0.5487, 0.6481], ["O", 0.2935, 0.7332, 0.5256], ["Y", 0.3209, 0.3404, 0.8264], ["O", 0.8932, 0.9339, 0.7507], ["O", 0.0333, 0.6171, 0.586], ["O", 0.0413, 0.0393, 0.5778], ["O", 0.6404, 0.6351, 0.371], ["O", 0.0232, 0.8113, 0.2561], ["O", 0.0052, 0.7329, 0.7942], ["O", 0.4773, 0.7452, 0.4512], ["O", 0.2223, 0.2672, 0.6703], ["Y", 0.5308, 0.4382, 0.4147], ["Y", 0.5269, 0.6042, 0.2918], ["Y", 0.1912, 0.1536, 0.5069], ["O", 0.9378, 0.5219, 0.2659], ["O", 0.4251, 0.4738, 0.8976], ["Y", 0.9767, 0.3687, 0.3064], ["O", 0.7273, 0.3629, 0.6068], ["Y", 0.4362, 0.9749, 0.6922], ["Y", 0.8856, 0.4097, 0.5466], ["O", 0.1134, 0.2891, 0.8136], ["Y", 0.7151, 0.9512, 0.7292], ["O", 0.3577, 0.2146, 0.5613], ["O", 0.6691, 0.3785, 0.3827], ["O", 0.6402, 0.8834, 0.5557], ["Y", 0.557, 0.3672, 0.5537], ["O", 0.8065, 0.8725, 0.4644], ["O", 0.9454, 0.4332, 0.8794], ["Y", 0.847, 0.0284, 0.2935], ["O", 0.264, 0.8514, 0.8541], ["Y", 0.7514, 0.6921, 0.5089], ["O", 0.3538, 0.2396, 0.4366], ["Y", 0.5797, 0.7247, 0.6213], ["Y", 0.1856, 0.027, 0.2636], ["Y", 0.831, 0.7206, 0.2983], ["O", 0.4267, 0.0517, 0.7764], ["Y", 0.4789, 0.9635, 0.8379], ["Y", 0.2632, 0.0944, 0.6337], ["Y", 0.9627, 0.3401, 0.8021], ["O", 0.9484, 0.2855, 0.6], ["O", 0.1551, 0.5571, 0.3251], ["O", 0.6446, 0.1058, 0.7088], ["Y", 0.4815, 0.9357, 0.3144], ["O", 0.8379, 0.2135, 0.4972], ["O", 0.6885, 0.7491, 0.6958], ["O", 0.4181, 0.3923, 0.335], ["O", 0.8693, 0.9005, 0.352], ["O", 0.7339, 0.455, 0.4957], ["O", 0.8581, 0.404, 0.7338], ["O", 0.9648, 0.7031, 0.363], ["O", 0.6823, 0.0155, 0.3593], ["O", 0.3047, 0.8923, 0.2582], ["O", 0.1656, 0.5381, 0.6773], ["O", 0.6568, 0.5251, 0.2672], ["O", 0.3547, 0.5787, 0.594], ["O", 0.1771, 0.9535, 0.4736], ["Y", 0.856, 0.063, 0.5594], ["Y", 0.0704, 0.6607, 0.8613], ["Y", 0.993, 0.9036, 0.4174], ["O", 0.7816, 0.1843, 0.2655], ["O", 0.8085, 0.007, 0.645], ["Y", 0.0753, 0.1403, 0.7454], ["Y", 0.3358, 0.6541, 0.7477], ["O", 0.1728, 0.3464, 0.5278], ["O", 0.8702, 0.6338, 0.8972], ["O", 0.8986, 0.3462, 0.3878], ["Y", 0.339, 0.0417, 0.4105], ["Y", 0.0297, 0.3214, 0.4525], ["H", 0.875, 0.5186, 0.2393], ["H", 0.3094, 0.8822, 0.2195], ["H", 0.9581, 0.9512, 0.2164], ["H", 0.7727, 0.1997, 0.2277], ["H", 0.8703, 0.7155, 0.8869], ["H", 0.7146, 0.2368, 0.8622], ["H", 0.4038, 0.5378, 0.9125], ["H", 0.9023, 0.4006, 0.9138]]}, "structure_after_r2scan": {"lattice_angstrom": [[11.46, 0.0, 0.0], [-5.73, 9.924, 0.0], [0.0, 0.0, 24.691]], "sites_fractional": [["Mo", 0.227, 0.6639, 0.0701], ["Se", 0.8907, 0.3281, 0.0045], ["Se", 0.8959, 0.3327, 0.138], ["Mo", 0.3935, 0.9973, 0.0716], ["Se", 0.0602, 0.6629, 0.0025], ["Se", 0.0609, 0.6649, 0.1378], ["Mo", 0.2273, 0.1652, 0.0707], ["Se", 0.892, 0.8305, 0.0029], ["Se", 0.8931, 0.8298, 0.1371], ["Mo", 0.394, 0.4973, 0.0701], ["Se", 0.0611, 0.1646, 0.0025], ["Se", 0.0616, 0.1681, 0.1368], ["Mo", 0.5621, 0.831, 0.0711], ["Se", 0.2281, 0.4981, 0.0023], ["Se", 0.2275, 0.4978, 0.1376], ["Mo", 0.5584, 0.3285, 0.0732], ["Se", 0.2278, 0.9979, 0.0034], ["Se", 0.2235, 0.9963, 0.1373], ["Mo", 0.7262, 0.6634, 0.0709], ["Se", 0.3951, 0.3295, 0.0042], ["Se", 0.3917, 0.3313, 0.1393], ["Mo", 0.8945, 0.9985, 0.0706], ["Se", 0.5612, 0.6648, 0.0034], ["Se", 0.5596, 0.6627, 0.1386], ["Mo", 0.7256, 0.1627, 0.0722], ["Se", 0.3955, 0.8324, 0.0037], ["Se", 0.394, 0.8286, 0.1378], ["Mo", 0.8938, 0.4979, 0.0707], ["Se", 0.5598, 0.1638, 0.0048], ["Se", 0.5585, 0.1621, 0.1405], ["Mo", 0.0588, 0.8293, 0.0696], ["Se", 0.7228, 0.4931, 0.0051], ["Se", 0.7281, 0.4979, 0.1391], ["Mo", 0.0616, 0.3323, 0.0696], ["Se", 0.7272, 0.9986, 0.0038], ["Se", 0.7285, 0.9964, 0.1392], ["O", 0.8884, 0.7031, 0.4743], ["O", 0.0537, 0.1459, 0.4369], ["O", 0.5221, 0.3436, 0.8274], ["O", 0.3067, 0.929, 0.6133], ["O", 0.3749, 0.1923, 0.2419], ["Y", 0.1795, 0.9315, 0.7773], ["Y", 0.4732, 0.8895, 0.5098], ["Y", 0.0185, 0.6102, 0.7225], ["Y", 0.9068, 0.8864, 0.6548], ["Y", 0.4311, 0.3957, 0.6919], ["Y", 0.1047, 0.7269, 0.306], ["O", 0.2386, 0.4531, 0.4212], ["Y", 0.5357, 0.3199, 0.2947], ["O", 0.438, 0.7847, 0.6674], ["Y", 0.6541, 0.8393, 0.3954], ["O", 0.0106, 0.5276, 0.4731], ["O", 0.4948, 0.8407, 0.7791], ["Y", 0.8113, 0.2445, 0.6713], ["O", 0.7749, 0.7287, 0.5939], ["O", 0.495, 0.0522, 0.4608], ["O", 0.5239, 0.5249, 0.4978], ["Y", 0.1488, 0.3754, 0.6172], ["O", 0.6751, 0.1716, 0.8278], ["O", 0.2863, 0.8444, 0.3689], ["O", 0.9043, 0.7023, 0.6893], ["O", 0.2241, 0.7884, 0.7195], ["O", 0.2085, 0.1274, 0.7985], ["Y", 0.6664, 0.1998, 0.4116], ["Y", 0.0797, 0.7307, 0.5124], ["O", 0.4286, 0.1999, 0.6867], ["Y", 0.6259, 0.5061, 0.8827], ["O", 0.4923, 0.1303, 0.349], ["Y", 0.3359, 0.5446, 0.5053], ["O", 0.6392, 0.4726, 0.723], ["Y", 0.5897, 0.2657, 0.7585], ["O", 0.1088, 0.9855, 0.6969], ["O", 0.8921, 0.1775, 0.7352], ["O", 0.1753, 0.0493, 0.3518], ["Y", 0.2395, 0.7038, 0.6176], ["O", 0.3636, 0.4816, 0.7562], ["Y", 0.2914, 0.6553, 0.3881], ["O", 0.0257, 0.2315, 0.323], ["O", 0.6934, 0.813, 0.2692], ["O", 0.5388, 0.4932, 0.6169], ["Y", 0.856, 0.5296, 0.4176], ["O", 0.9942, 0.0409, 0.2384], ["Y", 0.7782, 0.7023, 0.7637], ["Y", 0.2011, 0.2537, 0.3696], ["O", 0.6825, 0.6724, 0.8394], ["O", 0.1082, 0.556, 0.7932], ["O", 0.4588, 0.7471, 0.3339], ["Y", 0.7453, 0.5461, 0.6446], ["O", 0.2726, 0.7253, 0.524], ["Y", 0.3087, 0.3368, 0.8243], ["O", 0.8779, 0.9286, 0.7494], ["O", 0.0121, 0.6086, 0.5852], ["O", 0.0272, 0.0396, 0.5769], ["O", 0.6318, 0.6436, 0.3708], ["O", 0.0157, 0.819, 0.2567], ["O", 0.9862, 0.7252, 0.7937], ["O", 0.4656, 0.742, 0.4509], ["O", 0.2074, 0.2628, 0.6691], ["Y", 0.5203, 0.4424, 0.4132], ["Y", 0.52, 0.6123, 0.2924], ["Y", 0.1783, 0.1537, 0.5067], ["O", 0.9112, 0.5299, 0.2745], ["O", 0.414, 0.4705, 0.8973], ["Y", 0.9595, 0.3745, 0.3077], ["O", 0.7111, 0.3607, 0.6027], ["Y", 0.4185, 0.9664, 0.6911], ["Y", 0.8659, 0.396, 0.5429], ["O", 0.102, 0.2885, 0.8109], ["Y", 0.6993, 0.9469, 0.7277], ["O", 0.3452, 0.2149, 0.561], ["O", 0.6589, 0.39, 0.3757], ["O", 0.6234, 0.8561, 0.5512], ["Y", 0.5448, 0.3621, 0.5487], ["O", 0.8002, 0.8971, 0.4647], ["O", 0.9269, 0.4248, 0.8776], ["Y", 0.8381, 0.0368, 0.2951], ["O", 0.2473, 0.844, 0.8522], ["Y", 0.7231, 0.7187, 0.5112], ["O", 0.3445, 0.2429, 0.4368], ["Y", 0.5596, 0.7148, 0.6226], ["Y", 0.1819, 0.033, 0.2643], ["Y", 0.8227, 0.7273, 0.3], ["O", 0.4072, 0.0452, 0.7739], ["Y", 0.4612, 0.9584, 0.8346], ["Y", 0.2503, 0.0917, 0.6326], ["Y", 0.9459, 0.3326, 0.8002], ["O", 0.9299, 0.2761, 0.5976], ["O", 0.1422, 0.5622, 0.324], ["O", 0.6279, 0.1009, 0.7069], ["Y", 0.4737, 0.9471, 0.3166], ["O", 0.8252, 0.2039, 0.4946], ["O", 0.6686, 0.7439, 0.697], ["O", 0.4092, 0.3971, 0.3333], ["O", 0.8575, 0.9072, 0.3528], ["O", 0.7024, 0.3914, 0.4848], ["O", 0.8408, 0.3959, 0.7326], ["O", 0.9583, 0.7173, 0.3667], ["O", 0.6725, 0.0259, 0.3607], ["O", 0.2957, 0.8944, 0.2591], ["O", 0.1457, 0.5299, 0.676], ["O", 0.6494, 0.5325, 0.266], ["O", 0.3359, 0.5711, 0.5932], ["O", 0.1561, 0.9482, 0.4736], ["Y", 0.8424, 0.0578, 0.5563], ["Y", 0.0546, 0.6543, 0.8594], ["Y", 0.9766, 0.9045, 0.419], ["O", 0.7697, 0.1903, 0.2651], ["O", 0.7869, 0.999, 0.6424], ["Y", 0.0625, 0.1372, 0.7439], ["Y", 0.3154, 0.6461, 0.7458], ["O", 0.1564, 0.3441, 0.5256], ["O", 0.8626, 0.631, 0.9017], ["O", 0.8821, 0.3493, 0.3882], ["Y", 0.3236, 0.0403, 0.4122], ["Y", 0.0152, 0.3173, 0.4487], ["H", 0.8353, 0.5217, 0.2541], ["H", 0.301, 0.8885, 0.2203], ["H", 0.9511, 0.9497, 0.2243], ["H", 0.7609, 0.2051, 0.2272], ["H", 0.8566, 0.7073, 0.8879], ["H", 0.695, 0.2259, 0.8601], ["H", 0.4106, 0.5524, 0.9009], ["H", 0.8791, 0.394, 0.9113]]}, "definitions": "The barrier for holes is the channel's valence edge less the insulator's, and that for electrons is the insulator's conduction edge less the channel's. By our own rule, the glass's valence edge passes over one filled level for every 20 anions, which in oxides usually puts it 0.2 to 0.7 eV under the highest, and with nitrogen can put it further. Its conduction edge passes over up to as many empty levels that are spread over fewer than ten atoms.", "run_times": ["r²SCAN and HSE06 on the channel in our DFT code, 2 runs (3 to 12 atoms): 10 to 58 s each on 16 vCPUs (AMD EPYC).", "melt, quench and vibrations of the glass with PET-MAD, 6 runs (100 atoms): 794 to 1,457 s each on 4 vCPUs (AMD EPYC, Intel Xeon).", "r²SCAN relaxation of the glass in our DFT code, 6 runs (100 atoms): 71 to 793 s each on 16 vCPUs (AMD EPYC, Intel Xeon).", "levels of the glass in our DFT code, once with HSE06 and twice with dielectric-dependent PBE0, 6 runs (100 atoms): 268 to 374 s each on 16 vCPUs (AMD EPYC, Intel Xeon).", "melt and quench of the film with PET-MAD, 16 runs (127 atoms): 957 to 2,877 s each on 4 vCPUs (AMD EPYC, Intel Xeon).", "relaxation of the sheet on the film with PET-MAD and D3, 16 runs (163 atoms): 253 to 617 s each on 4 vCPUs (AMD EPYC, Intel Xeon).", "r²SCAN+rVV10 relaxation of the stack in our DFT code, 16 runs (163 atoms): 69 to 204 s each on 16 vCPUs (AMD EPYC, Intel Xeon)."]}